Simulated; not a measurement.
{"formula": "Tl2AgPbBr6", "space_group": "P2_1/c", "property": "orbital make-up of the electronic states", "method": {"name": "r²SCAN+rVV10, with Löwdin's projections of the states", "program": "our DFT code", "known_error": "In our tests on 61 crystals, our DFT code and VASP agreed within 0.05 eV on a centre and 1 point on a share nine times in ten, but another choice of orbitals often changes a share by 10 to 60% of itself, and typically moves a centre by 0.1 eV, or by 0.3 for an early metal's d and 0.7 for a metal's p."}, "notes": ["Our DFT code projects the states on free atoms' orbitals, made orthogonal by Löwdin's method, and our own script averages over energy, so counts and shares are approximate.", "A shell's centre is the mean energy of the middle 80% of its filled states, over all its element's atoms, and its marks are the means around their 10% and 90% points. Its count includes its share of the bonds, so a formally empty shell has one too.", "Energies are from the Fermi level, and states are counted down to −12 eV, or −17 for Tl 6s, Tl 6p, Pb 6s, Pb 6p and Br 4p. A shell may have gaps between its marks, so its centre is a mean and needn't be a level. Weight in a distant band can pull a mark far out, and the centre too.", "Densities of states are of both spins, and are converged to about 5%, except beside narrow peaks and in dips. Those at the Fermi level are averaged over about 0.1 eV, so beside a steep edge they take in its tail.", "The rest of the states lies in shells that aren't named, such as most elements' outer s, or in no orbital, as between the atoms. Most metals' empty p shells aren't projected on, so their neighbours' counts and shares take in part of that weight.", "These states are calculated without spin–orbit coupling, which would split Br 4p, Pb 6p and Tl 6p."], "caution": "The crystal's structure or ground state is in some doubt; see the notes after the results.", "structure": {"cell": {"a": 7.218, "b": 8.053, "c": 12.978, "beta": 123.42}, "sites": [["Tl", "4e", 0.2061, 0.0938, 0.7491], ["Ag", "2a", 0, 0, 0], ["Pb", "2d", 0.5, 0, 0.5], ["Br", "4e", 0.1227, 0.1957, 0.4537], ["Br", "4e", 0.276, 0.6831, 0.4566], ["Br", "4e", 0.3402, 0.0142, 0.2413]], "relaxed_in": "r²SCAN+rVV10", "starting_structure": "a calculated one from the Alexandria database"}, "values": {"filled_shells": {"Tl 6s": {"electrons_per_atom": 2.0, "centre_eV": -3.72, "lower_mark_eV": -4.9, "upper_mark_eV": -0.8}, "Tl 6p": {"electrons_per_atom": 0.8, "centre_eV": null, "lower_mark_eV": null, "upper_mark_eV": -1.5}, "Ag 4d": {"electrons_per_atom": 9.7, "centre_eV": -3.06, "lower_mark_eV": -4.1, "upper_mark_eV": -1.1}, "Pb 6s": {"electrons_per_atom": 1.8, "centre_eV": -7.08, "lower_mark_eV": -9.2, "upper_mark_eV": -1.3}, "Pb 6p": {"electrons_per_atom": 1.5, "centre_eV": null, "lower_mark_eV": null, "upper_mark_eV": -1.5}, "Br 4p": {"electrons_per_atom": 5.4, "centre_eV": -2.09, "lower_mark_eV": -4.1, "upper_mark_eV": -0.8}}, "states_at_the_fermi_level_per_eV_per_atom": 0.24, "mean_states_per_eV_per_atom_in_ranges_from_the_fermi_level": {"−1.5 to 0 eV": 0.94, "−0.3 to 0 eV": 0.24, "0 to 0.3 eV": 0.26, "0 to 1.5 eV": 0.067}, "shares_at_the_fermi_level_percent": {"Br 4p": 67, "Ag 4d": 14, "Pb 6s": 13, "Tl 6s": 3, "Pb 6p": 1, "Tl 6p": 1, "the rest": 2}, "states_at_the_fermi_level_per_eV_per_atom_of_its_element": {"Tl 6s": 0.033, "Tl 6p": 0.008, "Ag 4d": 0.33, "Pb 6s": 0.3, "Pb 6p": 0.031, "Br 4p": 0.27}}, "ground_state": {"method": "r²SCAN+rVV10", "program": "our DFT code", "energy_above_hull_meV_per_atom": 41, "magnetic_order": "none"}, "notes_on_the_results": {"notes": ["Part of Tl 6p lies far down, among the s bands, which pull its lower mark down to −14.5 eV, and can pull its centre too, which comes out at −4.50 eV, so neither is given as a value.", "Part of Pb 6p lies far down, among the s bands, which pull its lower mark down to −14.4 eV, and can pull its centre too, which comes out at −4.83 eV, so neither is given as a value.", "Within 1.5 eV of the Fermi level the density of states, per eV and atom and averaged over about 0.1 eV, is highest (2.20) at −1.45 eV. It stays above half of that from −1.88 to −1.18 eV, which reaches beyond those 1.5 eV. Within 1.5 eV of the Fermi level it is lowest (0.000) at the upper end of that range.", "The remaining notes are on the crystal's structure and ground state.", "In our runs, under 1% of the halogen-rich crystals that began from a measured structure were metals without moments. So the real crystal may distort, split its valences or take moments, and have a gap, though HSE06 seldom opened one in such a metal's own structure."]}, "run_times": {"this_property": ["Our DFT code, r²SCAN+rVV10 single point with density of states (20 atoms, 100 k-points, 432-point k-mesh for the density of states): 2.1 min on 16 vCPUs (Intel Xeon)."]}}